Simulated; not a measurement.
{"material": "amorphous SiO₂/largely crystalline HfO₂ with an oxide layer of 75% La and 25% Zr", "family": "dipole layers between amorphous silica and largely crystalline hafnia", "design": {"dopant": "La", "codopant": "Zr", "share": 25}, "added_cations_1e14_per_cm2": {"La": 5.44, "Zr": 1.81}, "method": "Learned potentials made this structure. NEP89 quenched the two films, and PET-MAD relaxed them, and then, with every mass set to 25 u, melted the middle of the stack at 5000 K, held it at 3200 K for 4.5 ps, cooled it to 1400 K in 9 ps and then to 100 K, and relaxed it. r²SCAN at 500 eV (PAW, Γ point, dipole correction) then relaxed it for up to 12 steps, towards 0.12 eV/Å. Atoms tagged 0 stayed where the potentials put them, and those tagged 2 moved as one body. The undoped stacks' and crystalline oxides' values were calculated beforehand in the DFT code, with the same PAW files. A threshold shift is the vacuum step of a blank, which is the same stack with a layer of HfO₂, less this stack's.", "check_against_measurements": "This method missed its check: for six elements, differences between mean shifts were 0.32 V off, where 0.25 was allowed and predicting no change gives 0.44. That supports a large change's direction, and not its size. The other quantities are unchecked. No measured shift was compared for Zr.", "limits": "There is no silicon channel, gate metal or fixed charge, and the layer was put at the interface by hand. The potentials have no explicit long-range electrostatics. PET-MAD's energies favour large dipoles more than r²SCAN's do, so it probably exaggerates differences between layers. The slab's free faces can set its gap. The melt's height is fixed by an assumed volume for each oxide, which the added thickness mostly repeats.", "note": "This is one small glass. Its step scatters from glass to glass by 0.6 to 1.2 V, depending on the layer, so only the mean of many is a prediction. A state's shares are as the DFT code divides it among the atoms, and another division would give other shares.", "zero_of_the_shifts": "The blank only adds HfO₂ to HfO₂, which should shift nothing, yet its vacuum step lies 0.26 ± 0.05 V from that of the stack with no layer, for an unknown cause. So the zero of these shifts is unsure by about that much, and those from the blank were mostly more negative than the measured ones.", "threshold_shift_of_all_cells_V": {"mean": -0.582, "standard_error": 0.071, "cells": 128, "mean_from_the_stack_with_no_layer": -0.317}, "r2SCAN": {"vacuum_step_hafnia_less_silica_eV": -1.945, "slab_gap_eV": 3.864, "highest_filled_state_shares": {"O": 0.94, "Si": 0.03, "Hf": 0.0, "Zr": 0.0, "La": 0.03}, "lowest_empty_state_shares": {"O": 0.4, "Si": 0.0, "Hf": 0.6, "Zr": 0.0, "La": 0.0}, "threshold_shift_V": 0.979, "largest_force_left_eV_per_angstrom": 0.117, "dopants": {"La": {"effective_coordination_number": 5.15, "oxygen_bond_angstrom": 2.432, "share_of_its_oxygens_on_Si": 0.69, "share_of_its_oxygens_on_Hf": 0.42}, "Zr": {"effective_coordination_number": 5.28, "oxygen_bond_angstrom": 2.07, "share_of_its_oxygens_on_Si": 0.45, "share_of_its_oxygens_on_Hf": 0.55}}, "Si_O_Si_bridges": 37, "oxygens_on_one_Si": 22, "O_O_bonds": 0}, "HSE06_on_that_structure": {"vacuum_step_hafnia_less_silica_eV": -2.1, "slab_gap_eV": 4.91}, "structure_from_the_learned_potentials": {"cell_angstrom": [10.5, 10.5, 29.0], "elements": "O Si Si Si O O O Si O O O O O O O Si O O Si Si O O Si O O Si O O Si O Si O Si O Si O O O Si O O O O O Si Si O O O Si O O O O Si O O Si O O O O O Si O Si O Si Si Si O O O O Hf O O O Hf Hf O Hf O Hf Hf O O Hf O O O O Hf O O O O Hf Hf O O O Hf O O Hf O O O O Hf O Hf Hf O O Hf Hf Hf O O O O O O O O O Hf O O Hf Hf Hf Hf O O O O Hf O O O O O Zr O O La O La La Zr O O La O O O O La O O La O", "tags": "000101011001010100111011011100010111100000010000100101010111101011000101121212111112222212121112122222221121222112121211212212111121221211222111111111111111111111111", "positions_angstrom": [[7.743, 0.365, 5.369], [9.655, 6.299, 7.988], [7.18, 1.645, 6.244], [9.473, 5.523, 10.948], [1.966, 5.513, 5.571], [2.81, 4.08, 9.52], [10.245, 7.582, 7.203], [2.745, 9.713, 10.065], [9.987, 10.128, 10.112], [6.762, 8.245, 5.175], [7.498, 1.3, 7.822], [4.495, 10.369, 14.903], [8.402, 5.485, 7.337], [1.748, 7.55, 13.248], [0.429, 5.288, 7.909], [8.739, 6.447, 13.733], [3.124, 0.401, 6.596], [3.268, 7.054, 7.333], [2.942, 7.424, 12.156], [0.424, 0.759, 15.034], [8.553, 4.216, 10.659], [9.973, 4.476, 5.618], [3.863, 4.954, 10.49], [4.488, 2.446, 15.069], [5.882, 6.712, 7.162], [9.0, 2.76, 11.244], [5.938, 0.445, 12.317], [7.088, 10.05, 9.933], [1.796, 0.036, 7.465], [5.55, 1.588, 6.045], [4.544, 6.226, 7.92], [2.352, 8.371, 10.913], [3.195, 3.532, 8.012], [9.486, 6.483, 9.612], [4.787, 1.075, 15.962], [3.8, 1.124, 17.262], [7.779, 1.743, 11.079], [1.057, 1.199, 8.36], [6.973, 10.341, 8.371], [4.412, 6.795, 5.035], [4.245, 4.676, 7.538], [9.366, 8.758, 5.183], [4.045, 2.17, 8.121], [0.858, 10.486, 13.683], [7.913, 9.271, 5.764], [8.308, 4.665, 5.94], [7.144, 5.593, 5.136], [2.264, 9.379, 8.511], [4.524, 5.032, 15.248], [2.872, 6.86, 5.756], [5.365, 10.351, 8.013], [4.627, 6.108, 9.543], [7.734, 9.245, 7.412], [4.155, 10.336, 10.403], [6.051, 6.814, 5.55], [10.317, 2.265, 10.426], [7.751, 3.126, 5.914], [7.284, 0.233, 11.399], [2.589, 3.758, 16.528], [3.145, 5.915, 11.594], [9.691, 5.261, 14.356], [1.903, 3.441, 7.0], [8.835, 6.536, 12.08], [0.908, 4.65, 6.477], [1.799, 0.471, 10.728], [3.5, 3.781, 15.184], [0.64, 10.018, 6.494], [0.274, 8.526, 6.003], [4.538, 0.976, 7.163], [0.426, 0.88, 9.851], [1.712, 7.989, 5.365], [8.135, 9.758, 12.36], [8.48, 2.239, 17.98], [2.11, 5.806, 22.143], [9.97, 2.29, 19.72], [10.083, 2.31, 21.937], [8.415, 9.458, 18.173], [2.111, 9.306, 22.146], [4.582, 2.239, 19.936], [4.589, 5.835, 19.801], [2.475, 3.776, 13.889], [9.946, 5.812, 19.905], [3.155, 9.156, 18.182], [3.577, 9.305, 23.544], [6.241, 0.562, 22.442], [7.356, 2.313, 22.144], [4.829, 5.811, 21.96], [6.241, 7.56, 22.442], [0.701, 4.051, 20.274], [4.872, 0.559, 23.916], [3.177, 5.908, 18.291], [7.687, 4.062, 23.961], [9.788, 9.436, 19.85], [5.936, 4.14, 20.291], [8.715, 4.225, 19.614], [7.354, 9.311, 22.147], [5.232, 7.739, 15.647], [3.577, 2.304, 23.544], [8.834, 2.31, 23.525], [10.126, 7.56, 23.891], [7.685, 0.563, 23.959], [10.082, 5.809, 21.937], [3.576, 5.805, 23.542], [4.828, 9.31, 21.961], [0.715, 7.551, 20.28], [2.048, 0.438, 18.147], [2.429, 7.554, 23.96], [5.882, 9.392, 18.377], [2.429, 4.055, 23.96], [4.872, 7.556, 23.917], [0.997, 0.555, 22.425], [0.233, 2.395, 14.961], [1.955, 7.538, 18.553], [0.997, 4.055, 22.422], [5.954, 0.547, 20.301], [2.428, 0.554, 23.965], [7.106, 3.946, 18.451], [8.834, 5.809, 23.524], [1.939, 4.21, 18.318], [3.425, 3.848, 19.665], [10.127, 4.057, 23.893], [8.72, 7.448, 19.721], [10.124, 0.56, 23.892], [4.872, 4.059, 23.918], [3.441, 7.565, 20.124], [4.83, 2.312, 21.961], [5.924, 2.346, 18.469], [7.175, 6.286, 14.133], [4.466, 9.316, 19.833], [5.938, 7.513, 20.266], [2.111, 2.304, 22.146], [6.155, 6.003, 15.864], [0.996, 7.556, 22.422], [8.832, 9.309, 23.524], [7.137, 0.607, 18.519], [7.356, 5.81, 22.145], [3.369, 0.631, 19.854], [0.568, 5.759, 18.267], [7.687, 7.56, 23.959], [6.241, 4.061, 22.443], [10.082, 9.31, 21.937], [0.657, 0.569, 20.245], [8.643, 0.675, 19.986], [9.247, 7.914, 14.165], [4.68, 3.766, 11.208], [7.116, 7.767, 18.506], [1.448, 0.184, 16.183], [0.981, 2.293, 18.326], [6.178, 8.952, 13.809], [7.834, 7.108, 16.775], [9.807, 8.509, 16.34], [2.972, 8.54, 15.145], [0.47, 3.985, 13.498], [0.306, 4.955, 11.702], [4.25, 8.074, 12.874], [4.078, 1.662, 11.759], [7.223, 4.21, 16.458], [9.357, 2.851, 12.831], [6.013, 5.829, 18.218], [6.422, 0.953, 16.34], [8.258, 2.354, 15.456], [0.592, 9.336, 18.36], [1.473, 7.622, 16.556], [10.392, 9.002, 12.154], [9.406, 0.279, 15.51]]}, "structure_after_r2SCAN": {"cell_angstrom": [10.5, 10.5, 29.0], "elements": "O Si Si Si O O O Si O O O O O O O Si O O Si Si O O Si O O Si O O Si O Si O Si O Si O O O Si O O O O O Si Si O O O Si O O O O Si O O Si O O O O O Si O Si O Si Si Si O O O O Hf O O O Hf Hf O Hf O Hf Hf O O Hf O O O O Hf O O O O Hf Hf O O O Hf O O Hf O O O O Hf O Hf Hf O O Hf Hf Hf O O O O O O O O O Hf O O Hf Hf Hf Hf O O O O Hf O O O O O Zr O O La O La La Zr O O La O O O O La O O La O", "tags": "000101011001010100111011011100010111100000010000100101010111101011000101121212111112222212121112122222221121222112121211212212111121221211222111111111111111111111111", "positions_angstrom": [[7.743, 0.365, 5.369], [9.655, 6.299, 7.988], [7.18, 1.645, 6.244], [9.303, 5.547, 10.79], [1.966, 5.513, 5.571], [2.804, 4.056, 9.521], [10.245, 7.582, 7.203], [2.688, 9.714, 10.073], [9.863, 10.184, 9.964], [6.762, 8.245, 5.175], [7.498, 1.3, 7.822], [4.116, 10.545, 14.536], [8.402, 5.485, 7.337], [1.547, 7.524, 13.14], [0.429, 5.288, 7.909], [8.372, 6.437, 13.506], [3.124, 0.401, 6.596], [3.268, 7.054, 7.333], [2.769, 7.404, 12.079], [0.064, 0.795, 14.721], [8.504, 4.23, 10.3], [9.973, 4.476, 5.618], [3.824, 4.971, 10.485], [4.208, 2.613, 14.792], [5.882, 6.712, 7.162], [8.883, 2.814, 11.009], [5.889, 0.678, 12.266], [6.999, 10.002, 9.928], [1.796, 0.036, 7.465], [5.55, 1.588, 6.045], [4.544, 6.226, 7.92], [2.234, 8.346, 10.831], [3.195, 3.532, 8.012], [9.45, 6.61, 9.565], [4.422, 1.204, 15.642], [3.419, 1.249, 16.933], [7.694, 1.785, 10.772], [1.057, 1.199, 8.36], [6.973, 10.341, 8.371], [4.412, 6.795, 5.035], [4.245, 4.676, 7.538], [9.366, 8.758, 5.183], [4.045, 2.17, 8.121], [0.491, 10.467, 13.414], [7.913, 9.271, 5.764], [8.308, 4.665, 5.94], [7.144, 5.593, 5.136], [2.264, 9.379, 8.511], [4.095, 5.217, 14.89], [2.872, 6.86, 5.756], [5.365, 10.351, 8.013], [4.606, 6.116, 9.545], [7.734, 9.245, 7.412], [4.072, 10.352, 10.478], [6.051, 6.814, 5.55], [10.301, 2.289, 10.41], [7.751, 3.126, 5.914], [7.179, 0.35, 11.303], [2.166, 3.905, 16.112], [3.013, 5.906, 11.535], [9.332, 5.298, 14.19], [1.903, 3.441, 7.0], [8.5, 6.461, 11.871], [0.908, 4.65, 6.477], [1.689, 0.43, 10.718], [3.163, 3.9, 14.832], [0.64, 10.018, 6.494], [0.274, 8.526, 6.003], [4.538, 0.976, 7.163], [0.371, 0.895, 9.811], [1.712, 7.989, 5.365], [8.019, 9.907, 12.294], [8.082, 2.359, 17.62], [1.63, 5.923, 21.726], [9.525, 2.409, 19.296], [9.603, 2.427, 21.519], [7.983, 9.557, 17.764], [1.631, 9.423, 21.728], [4.144, 2.336, 19.504], [4.158, 5.938, 19.388], [2.22, 3.737, 13.5], [9.483, 5.933, 19.487], [2.741, 9.258, 17.788], [3.097, 9.422, 23.126], [5.761, 0.679, 22.024], [6.876, 2.43, 21.727], [4.348, 5.928, 21.542], [5.761, 7.677, 22.024], [0.257, 4.173, 19.861], [4.392, 0.676, 23.499], [2.75, 6.019, 17.906], [7.207, 4.179, 23.543], [9.321, 9.538, 19.444], [5.481, 4.24, 19.885], [8.274, 4.34, 19.236], [6.874, 9.428, 21.729], [5.064, 7.912, 15.54], [3.096, 2.421, 23.126], [8.353, 2.427, 23.107], [9.646, 7.677, 23.474], [7.205, 0.68, 23.542], [9.602, 5.926, 21.519], [3.096, 5.922, 23.124], [4.348, 9.427, 21.543], [0.256, 7.647, 19.894], [1.609, 0.548, 17.818], [1.948, 7.671, 23.542], [5.453, 9.525, 17.967], [1.949, 4.172, 23.542], [4.392, 7.673, 23.499], [0.517, 0.672, 22.007], [-0.066, 2.431, 14.664], [1.526, 7.646, 18.205], [0.517, 4.172, 22.004], [5.512, 0.664, 19.893], [1.948, 0.672, 23.547], [6.687, 4.042, 18.06], [8.353, 5.926, 23.106], [1.499, 4.331, 17.91], [2.988, 3.94, 19.231], [9.647, 4.174, 23.475], [8.259, 7.568, 19.318], [9.644, 0.677, 23.474], [4.392, 4.176, 23.5], [3.006, 7.674, 19.744], [4.349, 2.429, 21.543], [5.514, 2.453, 18.064], [6.792, 6.31, 13.827], [4.048, 9.42, 19.417], [5.494, 7.631, 19.832], [1.631, 2.421, 21.728], [5.783, 6.053, 15.534], [0.516, 7.673, 22.004], [8.352, 9.426, 23.107], [6.719, 0.713, 18.117], [6.876, 5.927, 21.727], [2.932, 0.726, 19.489], [0.132, 5.876, 17.872], [7.207, 7.677, 23.541], [5.761, 4.178, 22.025], [9.602, 9.427, 21.519], [0.213, 0.69, 19.83], [8.204, 0.777, 19.596], [8.838, 7.934, 13.881], [4.65, 3.823, 11.251], [6.674, 7.877, 18.049], [1.094, 0.25, 15.87], [0.561, 2.41, 17.925], [5.978, 9.071, 13.61], [7.552, 7.086, 16.463], [9.457, 8.565, 15.991], [2.732, 8.616, 14.968], [0.202, 4.074, 13.337], [0.128, 5.048, 11.577], [4.06, 8.08, 12.804], [3.883, 1.765, 11.798], [6.806, 4.269, 16.072], [9.051, 3.016, 12.614], [5.588, 5.905, 17.819], [6.054, 1.024, 15.985], [7.91, 2.452, 15.042], [0.185, 9.434, 18.016], [1.083, 7.711, 16.223], [10.163, 8.923, 11.899], [9.039, 0.375, 15.215]]}, "run_times": ["melt and quench of 2 cells with the learned potential PET-MAD, 64 runs (165 atoms): 2,070 to 5,464 s each on 4 vCPUs (AMD EPYC, Intel Xeon).", "r²SCAN relaxation, 128 runs (165 atoms): 116 to 907 s each on 16 vCPUs (AMD EPYC, Intel Xeon).", "HSE06 single point, 4 runs (165 atoms): 551 to 879 s each on 16 vCPUs (AMD EPYC, Intel Xeon)."]}